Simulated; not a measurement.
{"formula": "CsScGeTe3", "space_group": "P2_1/m", "property": "orbital make-up of the electronic states", "method": {"name": "r²SCAN+rVV10, with Löwdin's projections of the states", "program": "our DFT code", "known_error": "In our tests on 61 crystals, our DFT code and VASP agreed within 0.05 eV on a centre and 1 point on a share nine times in ten, but another choice of orbitals often changes a share by 10 to 60% of itself, and typically moves a centre by 0.1 eV, or by 0.3 for an early metal's d and 0.7 for a metal's p."}, "notes": ["Our DFT code projects the states on free atoms' orbitals, made orthogonal by Löwdin's method, and our own script averages over energy, so counts and shares are approximate.", "A shell's centre is the mean energy of the middle 80% of its filled states, over all its element's atoms, and its marks are the means around their 10% and 90% points. Its count includes its share of the bonds, so a formally empty shell has one too.", "Energies are from the valence-band top, and states are counted down to −17 eV. A shell may have gaps between its marks, so its centre is a mean and needn't be a level. Weight in a distant band can pull a mark far out, and the centre too.", "The shares of the highest filled and the lowest empty state are means over any states that are degenerate with them. Those within 0.3 eV can differ, since a flatter band nearby can outweigh that state.", "The rest of the states lies in shells that aren't named, such as most elements' outer s, or in no orbital, as between the atoms. Most metals' empty p shells aren't projected on, so their neighbours' counts and shares take in part of that weight.", "The empty d shell of Cs isn't projected on, so the other atoms' shares take in part of that weight.", "The d shell of Sc is wide enough to take in part of the neighbours' states, so its weight in the filled states can be too high.", "These states are calculated without spin–orbit coupling, which would split Cs 5p and Te 5p.", "The remaining notes are on the crystal's structure and ground state.", "Without spin–orbit coupling, a narrow gap in r²SCAN+rVV10 of a compound of Sb, Te, Hg or Tl can be too wide as well as too narrow.", "With spin–orbit coupling a gap in r²SCAN+rVV10 is usually too narrow, so it needn't be nearer the real one than the gap without."], "structure": {"cell": {"a": 9.548, "b": 4.17, "c": 11.756, "beta": 113.44}, "sites": [["Cs", "2e", 0.0503, 0.25, 0.2746], ["Sc", "2e", 0.5286, 0.25, 0.1549], ["Ge", "2e", 0.4343, 0.25, 0.5516], ["Te", "2e", 0.2984, 0.25, 0.9041], ["Te", "2e", 0.6469, 0.25, 0.7815], ["Te", "2e", 0.7473, 0.25, 0.4198]], "relaxed_in": "r²SCAN+rVV10", "starting_structure": "a calculated one from the Alexandria database"}, "values": {"filled_shells": {"Cs 5p": {"electrons_per_atom": 6.0, "centre_eV": -9.04, "lower_mark_eV": -9.4, "upper_mark_eV": -8.8}, "Sc 3d": {"electrons_per_atom": 1.7, "centre_eV": -2.09, "lower_mark_eV": null, "upper_mark_eV": -1.1}, "Ge 4s": {"electrons_per_atom": 1.7, "centre_eV": -7.72, "lower_mark_eV": -11.9, "upper_mark_eV": -1.6}, "Ge 4p": {"electrons_per_atom": 2.3, "centre_eV": null, "lower_mark_eV": null, "upper_mark_eV": -1.3}, "Te 5s": {"electrons_per_atom": 1.8, "centre_eV": -10.75, "lower_mark_eV": -11.9, "upper_mark_eV": -8.0}, "Te 5p": {"electrons_per_atom": 4.6, "centre_eV": -2.18, "lower_mark_eV": -4.1, "upper_mark_eV": -0.9}}, "shares_within_0.3_eV_of_the_valence_band_top_percent": {"Te 5p": 79, "Ge 4p": 7, "Ge 4s": 7, "Sc 3d": 4, "Te 5s": 1, "the rest": 3}, "shares_within_0.3_eV_of_the_conduction_band_bottom_percent": {"Ge 4p": 43, "Te 5p": 23, "Ge 4s": 13, "Sc 3d": 7, "Te 5s": 4, "the rest": 9}, "shares_of_the_highest_filled_state_percent": {"Te 5p": 73, "Ge 4s": 12, "Ge 4p": 9, "Sc 3d": 1, "Te 5s": 1, "the rest": 4}, "shares_of_the_lowest_empty_state_percent": {"Ge 4p": 48, "Te 5p": 20, "Ge 4s": 15, "Te 5s": 5, "Sc 3d": 2, "the rest": 9}}, "ground_state": {"method": "r²SCAN+rVV10", "program": "our DFT code", "energy_above_hull_meV_per_atom": 0, "magnetic_order": "none"}, "notes_on_the_results": {"notes": ["Part of Ge 4p lies far down, among the s bands, which pull its lower mark down to −10.4 eV, and can pull its centre too, which comes out at −3.79 eV, so neither is given as a value.", "Part of Sc 3d lies far down, among the s bands, which pull its lower mark down to −6.8 eV, so that isn't given as a value.", "The highest energy at which Cs 5p holds most of the states is −8.72 eV, and the next band begins 0.35 eV above that."]}, "run_times": {"this_property": ["Our DFT code, r²SCAN+rVV10 single point with density of states (12 atoms, 84 k-points, 546-point k-mesh for the density of states): 50 s on 16 vCPUs (Intel Xeon)."]}}